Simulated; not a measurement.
{"formula": "Zn4Te3Se", "space_group": "P-43m", "property": "barrier to an ion's migration", "of": {"ion": "Se", "charge": -2, "mechanism": "vacancy", "path": "the easiest"}, "method": {"name": "r²SCAN+rVV10 in a supercell, on paths from nudged elastic bands in the learned potential PET-MAD", "program": "The DFT code, with UPET 0.3.1 and ASE 3.30 for the paths", "known_error": "For doubly charged ions in crystals without moments we have compared only four barriers with measurements, which plain r²SCAN missed by 0.1 to 0.3 eV, three of them too low."}, "notes": ["Within one search, any second potential only recalculates the energies, with no atom moved, and its figures aren't given here.", "The values leave out spin–orbit coupling.", "The remaining notes are on the crystal's structure and ground state.", "The gap in r²SCAN+rVV10 is typically 20 to 30% too narrow, by our tests.", "With spin–orbit coupling a gap in r²SCAN+rVV10 is usually too narrow, so it needn't be nearer the real one than the gap without."], "structure": {"cell": {"a": 5.974}, "sites": [["Zn", "4e", 0.2406, 0.2406, 0.2406], ["Te", "3c", 0, 0.5, 0.5], ["Se", "1a", 0, 0, 0]], "relaxed_in": "r²SCAN+rVV10", "starting_structure": "an ordered model of a disordered alloy, made by putting other elements into a structure from the Materials Project or the Crystallography Open Database and relaxing it with the learned potential PET-OMat"}, "values": {"barrier_eV": null}, "ground_state": {"method": "r²SCAN+rVV10", "program": "dft", "energy_above_hull_meV_per_atom": 18, "magnetic_order": "none"}, "notes_on_the_results": {"notes": ["No barrier is given, since with the charge of Se as a simple ion, the supercell of one of the vacancy's forms has no gap left, so either that isn't its charge or the supercell is too small.", "The search ran in the learned potential PET-MAD, in a supercell of 64 atoms that repeats every 11.9 Å, with the crystal's lattice held. The vacancy is made by removing Se²⁻, against a uniform background charge.", "As the potential relaxes it in this supercell, without DFT, the vacancy can rest in several forms. The lowest turned up only along one of the paths, and is on a single site. Another, which is 0.07 eV higher, is on a single site. In r²SCAN+rVV10, the form that turned up along a path is the lowest, and the plain vacancy is 2.48 eV higher.", "Energies are counted from the vacancy's lowest form, and the potential's values, in the same supercell, are in brackets. Those come from structures that the potential relaxed and DFT didn't. The hop calculated in r²SCAN+rVV10 is one of 5.97 Å along ⟨100⟩, with its saddle at 4.18 eV (4.26).", "For the lowest vacancy and the saddle at 4.18 eV, DFT's energy is that of a structure which the potential relaxed and DFT didn't. The potential's own energies, on structures that it relaxed and DFT didn't, give 4.26 eV in this supercell. Taken as they stand, DFT's give a path in all three directions at 4.18 eV. That figure fails a check, so it may be far off, and doesn't count as a value.", "The potential's own figures are also in doubt, since the vacancy's forms shift against each other by 0.41 eV between supercells of 64 and 256 atoms."]}, "run_times": {"this_property": ["The learned potential PET-MAD, relaxations and nudged elastic bands for a vacancy's hops (63 atoms, at least 2 paths, minima and saddles relaxed again with 255 atoms): 6.1 min on 16 vCPUs (AMD EPYC).", "The learned potential PET-MAD, finite-difference Hessian to precondition DFT's steps, 3 runs (63 atoms): 45 to 62 s each on 4 vCPUs (AMD EPYC), summing to 2.6 min.", "r²SCAN+rVV10 single point, 4 runs (63 atoms, 1 k-point, charged cell): 35 to 48 s each on 4 vCPUs (AMD EPYC), summing to 2.7 min.", "Together these used 2.0 vCPU-hours."]}}